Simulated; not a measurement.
{"formula": "Ni2CoFe3(PO4)6", "space_group": "R3", "property": "magnetic ground state among collinear orders", "method": {"name": "r²SCAN+U (U = 2.4 eV on Ni, 2.3 eV on Co and 2.5 eV on Fe)", "program": "dft", "known_error": "On oxides and halides with a U in our tests, it told rightly whether a magnet has a net moment or is an antiferromagnet in 158 of 184, missed measured ordered moments by 0.3 μB on average, and gave an order to 10 of 11 that really have none. Its competing phases and elements may have used any of our builds. Put on one zero, their energies agreed within 0.13 meV per atom in nine of ten, but about one magnetic run in fifty ended in another state."}, "notes": ["The moments are spins alone, and a site's is that within a sphere whose radius is about 0.4 of its atom's shortest bond.", "A label such as Ni1 counts that element's sites, in the structure's order.", "The polarisation is averaged over about 0.1 eV.", "Moments that are too large can reverse the polarisation's sign, as they do in iron."], "caution": "Some of these results are doubtful; see the notes after them.", "values": {"magnetic_order": "ferromagnetic", "kind_of_order_is_decided_in_this_method": false, "net_moment_μB_per_formula_unit": 22.04, "magnetisation_T": 0.6, "site_moments_μB": {"Ni1": 1.75, "Ni2": 1.74, "Co": 2.99, "Fe1": 3.9, "Fe2": 3.94, "Fe3": 3.92, "O1": 0.05, "O2": 0.08, "O3": 0.06, "O4": 0.09, "O5": 0.07, "O6": 0.08, "O7": 0.09, "O8": 0.11}, "spin_polarisation_at_fermi_level_percent": 39, "list_of_orders": [{"order": "parallel spins", "energy_meV_per_magnetic_atom": 0}, {"order": "Co opposed to Ni and Fe (spins opposed in all of the Co–Ni1 pairs at 2.90 Å, none of the Fe2–Ni2 pairs at 2.93 Å, none of the Fe3–Ni1 pairs at 2.94 Å, none of the Fe2–Fe3 pairs at 4.32 Å and none of the Fe1–Ni1 pairs at 4.95 Å)", "energy_meV_per_magnetic_atom": 4.8}, {"order": "spins opposed in all of the Co–Ni1 pairs at 2.90 Å, none of the Fe2–Ni2 pairs at 2.93 Å, all of the Fe3–Ni1 pairs at 2.94 Å, none of the Fe2–Fe3 pairs at 4.32 Å and all of the Fe1–Ni1 pairs at 4.95 Å", "energy_meV_per_magnetic_atom": 4.9}, {"order": "Co and Fe opposed to Ni (spins opposed in all of the Co–Ni1 pairs at 2.90 Å, all of the Fe2–Ni2 pairs at 2.93 Å, all of the Fe3–Ni1 pairs at 2.94 Å, none of the Fe2–Fe3 pairs at 4.32 Å and all of the Fe1–Ni1 pairs at 4.95 Å)", "energy_meV_per_magnetic_atom": 16.2}, {"order": "Fe opposed to Ni and Co (spins opposed in none of the Co–Ni1 pairs at 2.90 Å, all of the Fe2–Ni2 pairs at 2.93 Å, all of the Fe3–Ni1 pairs at 2.94 Å, none of the Fe2–Fe3 pairs at 4.32 Å and all of the Fe1–Ni1 pairs at 4.95 Å)", "energy_meV_per_magnetic_atom": 19.3}]}, "structure": {"cell": {"a": 8.534, "c": 20.332}, "sites": [["Ni", "3a", 0, 0, -0.0001], ["Ni", "3a", 0, 0, 0.4987], ["Co", "3a", 0, 0, 0.1426], ["Fe", "3a", 0, 0, 0.3543], ["Fe", "3a", 0, 0, 0.6428], ["Fe", "3a", 0, 0, 0.8553], ["P", "9b", 0.0001, 0.2958, 0.2481], ["P", "9b", 0, 0.7032, 0.7492], ["O", "9b", 0.0107, 0.2015, 0.3099], ["O", "9b", 0.0135, 0.8343, 0.4245], ["O", "9b", 0.0054, 0.8053, 0.8111], ["O", "9b", 0.0162, 0.1813, 0.9249], ["O", "9b", 0.1405, 0.675, 0.3542], ["O", "9b", 0.1408, 0.4648, 0.8527], ["O", "9b", 0.1678, 0.4861, 0.239], ["O", "9b", 0.1682, 0.6816, 0.7405]], "relaxed_in": "r²SCAN+U (U = 2.4 eV on Ni, 2.3 eV on Co and 2.5 eV on Fe)", "starting_structure": "a calculated one from the Alexandria database"}, "ground_state": {"method": "r²SCAN+U", "program": "dft", "energy_above_hull_meV_per_atom": 79}, "notes_on_the_results": {"notes": ["By their coarse meshes of k-points, the list's energies can be several meV off.", "This is the lowest state found from 52 collinear starts. The list's distances and energies, per Ni or Co or Fe atom, are from rougher runs with fewer k-points, on the structure relaxed from parallel spins. The list leaves out further states, from +5.9 up.", "The electrons with a U may settle in several states, and this is the lowest that a search found in this cell. A run that starts from free atoms' orbitals, with high parallel spins, ends instead in another metallic state. That lies 3 meV per atom above the lowest state that a search of the orbitals finds, with both on a starting guess that a learned potential had relaxed and DFT hadn't.", "The ground state's Fermi level lies about 0.2 eV below a gap of about 1.3 eV, with 2 holes between them for every 36 atoms. It isn't a half-metal: the minority spin has a gap of 1.33 eV, but the Fermi level lies 0.17 eV below it.", "The crystal comes out as a metal with its U, which suits insulators: a U favours moments, and an order of charges or orbitals that would open a gap can be missed."]}}